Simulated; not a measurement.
{"formula": "MgV4Rh5", "space_group": "P4/mmm", "property": "magnetic ordering temperature, exchange couplings and magnons", "method": {"name": "r²SCAN linear response, with a classical Monte Carlo", "program": "The DFT code and UppASD 6.0.2"}, "notes": ["The spins are turned slightly, with all the electrons free to relax, and the energy is mapped on E = −Σ J e·e over pairs of unit vectors, so a positive J favours parallel spins.", "The model leaves out anisotropy, which can hold a collinear order against a small gain.", "The Curie–Weiss temperature is much rougher than an ordering temperature, and can have the wrong sign where couplings compete.", "A coupling's neighbours are the number of such pairs that an atom of its first site has, on average.", "An element's sites are numbered as they come in the structure.", "The remaining notes are on the crystal's structure and ground state.", "r²SCAN can give a metal moments that are too large, or that the real one lacks, and can choose the wrong order."], "caution": "Some of these results are doubtful; see the notes after them.", "structure": {"cell": {"a": 2.805, "c": 17.651}, "sites": [["Mg", "1a", 0, 0, 0], ["V", "2g", 0, 0, 0.1993], ["V", "2g", 0, 0, 0.3999], ["Rh", "1d", 0.5, 0.5, 0.5], ["Rh", "2h", 0.5, 0.5, 0.1085], ["Rh", "2h", 0.5, 0.5, 0.3012]], "relaxed_in": "r²SCAN", "starting_structure": "a calculated one from the Alexandria database"}, "values": {"neel_temperature_K": null, "mean_field_temperature_K": null, "curie_weiss_temperature_K": 51, "model_keeps_the_order": false, "magnon_bandwidth_meV": null, "mean_spins_with_what_they_induce_μB": {"V1": 0.99, "V2": 1.09}, "chief_couplings": [{"pair": "V1–V1", "distance_Å": 2.8, "neighbours": 4, "spins": "parallel", "J_meV": 18.5}, {"pair": "V1–V1", "distance_Å": 3.97, "neighbours": 4, "spins": "parallel", "J_meV": -2.2}, {"pair": "V1–V1", "distance_Å": 5.61, "neighbours": 4, "spins": "parallel", "J_meV": -5.7}, {"pair": "V1–V1", "distance_Å": 7.04, "neighbours": 1, "spins": "opposed", "J_meV": -3.4}, {"pair": "V1–V1", "distance_Å": 7.57, "neighbours": 4, "spins": "opposed", "J_meV": 1.8}, {"pair": "V2–V2", "distance_Å": 2.8, "neighbours": 4, "spins": "parallel", "J_meV": 12.4}, {"pair": "V2–V2", "distance_Å": 3.54, "neighbours": 1, "spins": "opposed", "J_meV": -4.6}, {"pair": "V2–V2", "distance_Å": 3.97, "neighbours": 4, "spins": "parallel", "J_meV": -3.2}, {"pair": "V2–V2", "distance_Å": 5.61, "neighbours": 4, "spins": "parallel", "J_meV": -9.0}, {"pair": "V1–V2", "distance_Å": 3.54, "neighbours": 1, "spins": "opposed", "J_meV": -2.9}]}, "ground_state": {"method": "r²SCAN", "program": "dft", "energy_above_hull_meV_per_atom": 49, "magnetic_order": "antiferromagnetic", "kind_of_order_is_decided_in_this_method": false}, "notes_on_the_results": {"notes": ["In this calculation it is a metal.", "All of one atom's couplings add up to: V1 +43.2, V2 +18.8 meV. In such a sum each counts as positive where it favours this order. The model fades them out between 12 and 24 Å, and each sum is of the faded ones, though the chief couplings are given whole. In the model, parallel spins lie 7.9 meV per spin above this order, with the structure held.", "Cooled in UppASD, the model ends in a spiral or canted state, 11 meV per spin below this order. That gain is 40.9% of the cooled state's energy. In that state the V1–V1 pairs at 2.80 Å that are parallel in this order have a mean cosine of +0.42, and the V2–V2 pairs at 5.61 Å that are parallel in this order have a mean cosine of −0.65.", "In a classical Monte Carlo (UppASD) the cooled state orders at 88 K, against 209 K in mean field. Since that state isn't the collinear order that was calculated, neither of its temperatures is given as a value. Couplings from small turns may not hold so far from the calculated order, so they suggest only that turning some spins would lower it. Moments this small change their size as they turn, which the model leaves out, so the temperatures may be wrong by a factor of two or more.", "The response is on a k-mesh of 648 points, with a smearing of 0.1 eV.", "A metal's distant couplings converge slowly. In our test on 142 metals of up to 16 atoms, by the force theorem, a k-mesh 1.5 times as fine, with the couplings faded out by 36 Å, changed the mean-field temperature by a median 1%. It changed those stiffnesses and magnon speeds that we would give as values by a median 3%, and one in ten by over 14%, and it reversed the order's stability against small turns in 9 of the metals.", "The remaining notes are on the crystal's structure and ground state.", "The magnetic order is undecided, since the lowest states are too close to rank with confidence."]}, "run_times": {"this_property": ["r²SCAN single point (10 atoms, 98 k-points, spin-polarised, light settings): 16 s on 4 vCPUs (AMD EPYC).", "r²SCAN single point with exchange couplings (10 atoms, 648 k-points, spin-polarised): 7.5 min on 60 vCPUs (Intel Xeon).", "UppASD, classical Heisenberg Monte Carlo temperature scan with the model's ground state (4 spins and 3,307 couplings per cell, supercells of some thousands of spins): 28 min on 4 vCPUs (AMD EPYC).", "Together these used 9.4 vCPU-hours."]}}